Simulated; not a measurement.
{"formula": "FeTeCl7", "space_group": "P1", "property": "orbital make-up of the electronic states", "method": {"name": "r²SCAN+U+rVV10 (U = 2.5 eV on Fe), with Löwdin's projections of the states", "program": "our DFT code", "known_error": "In our tests on eleven compounds of Cr to Ni, VASP's U, which acts on other orbitals than our DFT code's, gave the d states 1 to 9 points more of the valence edge, in one made the lowest empty state another band's, and moved the d states' centre up by up to 0.4 eV and the anion's p down by up to 0.6 in the five where those were compared, while another choice of orbitals often changes a share by 10 to 60% of itself."}, "notes": ["Our DFT code projects the states on free atoms' orbitals, made orthogonal by Löwdin's method, and our own script averages over energy, so counts and shares are approximate.", "A shell's centre is the mean energy of the middle 80% of its filled states, over all its element's atoms, and its marks are the means around their 10% and 90% points. Its count includes its share of the bonds, so a formally empty shell has one too.", "Energies are from the valence-band top, and states are counted down to −12 eV, or −17 for Te 5s, Te 5p and Cl 3p. A shell may have gaps between its marks, so its centre is a mean and needn't be a level. Weight in a distant band can pull a mark far out, and the centre too.", "The U lowers the filled states of the shell that it acts on and raises the empty ones, so these figures depend on its size.", "The shares of the highest filled and the lowest empty state are means over any states that are degenerate with them. Those within 0.3 eV can differ, since a flatter band nearby can outweigh that state.", "The rest of the states lies in shells that aren't named, such as most elements' outer s, or in no orbital, as between the atoms. Most metals' empty p shells aren't projected on, so their neighbours' counts and shares take in part of that weight.", "These states are calculated without spin–orbit coupling, which would split Te 5p.", "The remaining notes are on the crystal's structure and ground state.", "In our tests on five chlorides and bromides, the gap in r²SCAN with a U was up to 1.5 eV too narrow.", "r²SCAN+U+rVV10 can choose the wrong magnetic order, or give one to a crystal that really has none."], "structure": {"cell": {"a": 6.449, "b": 8.289, "c": 9.815, "alpha": 85.28, "beta": 77.41, "gamma": 82.4}, "sites": [["Fe", "1a", 0, 0, 0], ["Fe", "1a", 0.2566, 0.4247, 0.4519], ["Te", "1a", 0.4471, 0.3824, 0.9737], ["Te", "1a", 0.6939, 0.8104, 0.4305], ["Cl", "1a", 0.0522, 0.6413, 0.5495], ["Cl", "1a", 0.1559, 0.3737, 0.258], ["Cl", "1a", 0.1544, 0.505, 0.8849], ["Cl", "1a", 0.2255, 0.2166, 0.5987], ["Cl", "1a", 0.3394, 0.0535, 0.9458], ["Cl", "1a", 0.4218, 0.9254, 0.3173], ["Cl", "1a", 0.4807, 0.7998, 0.6539], ["Cl", "1a", 0.5603, 0.6264, 0.0148], ["Cl", "1a", 0.5954, 0.4788, 0.3931], ["Cl", "1a", 0.6764, 0.3549, 0.7568], ["Cl", "1a", 0.7948, 0.2138, 0.1007], ["Cl", "1a", 0.8185, 0.054, 0.4572], ["Cl", "1a", 0.9011, 0.9268, 0.8212], ["Cl", "1a", 0.9942, 0.7914, 0.1598]], "relaxed_in": "r²SCAN+U+rVV10 (U = 2.5 eV on Fe)", "starting_structure": "a measured one from the Crystallography Open Database"}, "values": {"filled_shells": {"Fe 3d": {"electrons_per_atom": 5.8, "centre_eV": -5.22, "lower_mark_eV": -6.0, "upper_mark_eV": -1.3}, "Te 5s": {"electrons_per_atom": 1.9, "centre_eV": -10.73, "lower_mark_eV": -16.0, "upper_mark_eV": -1.7}, "Te 5p": {"electrons_per_atom": 2.6, "centre_eV": null, "lower_mark_eV": null, "upper_mark_eV": -2.9}, "Cl 3p": {"electrons_per_atom": 5.4, "centre_eV": -1.67, "lower_mark_eV": -4.0, "upper_mark_eV": -0.4}}, "shares_within_0.3_eV_of_the_valence_band_top_percent": {"Cl 3p": 89, "Te 5s": 4, "Fe 3d": 4, "Te 5p": 2, "the rest": 1}, "shares_within_0.3_eV_of_the_conduction_band_bottom_percent": {"Fe 3d": 76, "Cl 3p": 19, "Te 5p": 3, "the rest": 3}, "shares_of_the_highest_filled_state_percent": {"Cl 3p": 85, "Te 5s": 7, "Fe 3d": 5, "Te 5p": 2, "the rest": 1}, "shares_of_the_lowest_empty_state_percent": {"Fe 3d": 79, "Cl 3p": 13, "Te 5p": 6, "the rest": 3}}, "ground_state": {"method": "r²SCAN+U+rVV10", "program": "our DFT code", "energy_above_hull_meV_per_atom": 18, "magnetic_order": "ferrimagnetic"}, "notes_on_the_results": {"notes": ["Part of Te 5p lies far down, among the s bands, which pull its lower mark down to −14.5 eV, and can pull its centre too, which comes out at −5.49 eV, so neither is given as a value.", "The remaining notes are on the crystal's structure and ground state.", "Its opposed Fe moments are equal, as in an antiferromagnet, and it counts as ferrimagnetic only because no symmetry relates their sites."]}, "run_times": {"this_property": ["Our DFT code, r²SCAN+U+rVV10 single point with density of states (18 atoms, 36 k-points, 378-point k-mesh for the density of states, spin-polarised): 4.8 min on 16 vCPUs (AMD EPYC)."]}}